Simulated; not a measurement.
{"formula": "Gd3RhAl3Ge2", "space_group": "P-62m", "property": "Mössbauer parameters", "of": {"nucleus": "155Gd"}, "method": {"name": "r²SCAN", "program": "dft", "known_error": "In our tests its isomer shifts missed 17 measured ones by 0.02 mm/s on average, of a range of 0.7."}, "notes": ["The parameters are for atoms at rest. Velocities are for the γ ray of 86.5 keV. The coupling is eQVzz, for the ground level's tabulated quadrupole moment Q of +1270 mb (Stone, IAEA, INDC(NDS)-0833, 2021).", "The isomer shift is against a source in SmPd₃, from the density at the nucleus by a straight line that is fitted to the measured shifts of 17 sites. Thirteen of those sites are in closely related silicides, and none is in an oxide. In our tests on three metals, Vzz was 0.4 to 1.6 times the measured one.", "Spin–orbit coupling is left out, which can move the gradients at and beside Gd. In our tests it moved some heavy elements' by next to nothing, and Bi's in Bi₂Se₃ by over half.", "The gradients are those of the magnetic state, whose order, uneven filling of the orbitals or slight distortion can give a site a gradient or an asymmetry that the structure's symmetry forbids.", "The remaining notes are on the crystal's structure and ground state.", "r²SCAN can choose the wrong magnetic order in a metal."], "caution": "The crystal's structure or ground state is in some doubt; see the notes after the results.", "structure": {"cell": {"a": 7.005, "c": 4.257}, "sites": [["Gd", "3f", 0.4126, 0, 0], ["Rh", "1a", 0, 0, 0], ["Al", "3g", 0.7727, 0, 0.5], ["Ge", "2d", "1/3", "2/3", 0.5]], "relaxed_in": "r²SCAN", "starting_structure": "a calculated one from the Open Quantum Materials Database"}, "values": {"sites": {"Gd": {"isomer_shift_mm_per_s": 0.41, "quadrupole_coupling_mm_per_s": 1.89, "Vzz_1e21_V_per_m2": 4.3, "asymmetry": 0.09, "Vzz_axis": "along c"}}}, "ground_state": {"method": "r²SCAN", "program": "dft", "energy_above_hull_meV_per_atom": 0, "magnetic_order": "ferromagnetic", "kind_of_order_is_decided_in_this_method": false}, "notes_on_the_results": {"notes": ["No hyperfine field is given, since in our tests at Eu and Gd its contact part was 3 to 8 times the whole measured field.", "The remaining notes are on the crystal's structure and ground state.", "The magnetic order is undecided, since the lowest states are too close to rank with confidence."]}, "run_times": {"this_property": ["r²SCAN single point with electric field gradients, 2 runs (9 atoms, spin-polarised): 38 s (2,736 k-points) and 63 s (1,215 k-points) on 16 vCPUs."]}}